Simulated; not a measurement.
{"film": "amorphous In–Zn oxide (In:Zn = 1:3)", "atoms_in_a_cell": {"In": 18, "Zn": 54, "O": 81}, "method": "Plane-wave PAW calculations in our DFT code, on periodic amorphous cells of about 72 metal atoms, which a learned potential quenched and r²SCAN relaxed. The other methods are single points there, and the nuclei are at rest. DD-PBE0 has 1/ε∞ of exact exchange, and HISS is a double range-separated hybrid. DD-RSH-CAM has Thomas and Fermi's range here, counting the d shells, which isn't fitted to ε(q) as the published method's is. In the gaps that share is 0.252 and that range 1.29 Å⁻¹, while for ε∞ DD-PBE0's share is 1.11 over r²SCAN's ε∞ of the cell. The structures are from the one k-point (¼, ¼, ¼), and the levels and masses from a 2×2×2 mesh that includes Γ. Permittivities are by perturbation theory, with the field on a shifted 2×2×2 mesh. The middle of the smooth cutoff is at 540 eV, or 510 in the hybrids and 570 in TASK, and the ageing's trials were at 330.", "film's_making": "The film is modelled by 7 cubic, periodic and stoichiometric cells of 153 atoms, with no surface and no hydrogen of their own. A learned potential cooled each from a melt, at 30 K/ps from 1,900 to 700 K, at no pressure. Most compositions were cooled more slowly, but those like this one then tend to crystallise. 3 more of this film's cells were dropped for beginning to crystallise. r²SCAN relaxed the cells to zero pressure, though a cube keeps a shear stress of about 1 GPa, and aged them: it put a vacancy (neutral, and +2) or a proton at each O, or a hydride beside each metal atom, relaxed, undid that and relaxed again, and kept any form that was over 0.04 eV lower with no O–O or metal–metal bond. A wider search can still find lower ones. A sputtered or ALD film isn't made so, and its structure may differ.", "definitions": "The gap is from the highest filled level to the lowest empty one. The former is a localised tail state, so it isn't a Tauc gap. An edge's zero is the electrostatic potential within 0.5 Å of the O nuclei, less the free atom's, as a mean. It depends on the PAW datasets, so only changes between films in one method mean anything. Those aren't band offsets, since the zero moves with O's neighbours, as a core level does. The mass is the mean of three at the conduction band's minimum, with no carriers. The ions' part is harmonic and at fixed strain, and one soft mode can raise it greatly, so a film's is its cells' median. A metal atom is bonded to each O within 2.65 Å for In, 2.4 for Ga and 2.5 for Zn. The number of atoms that a state is spread over is the inverse of the sum of their shares' squares. Bragg strength is the mean of the three largest |⟨exp(ik·r)⟩|², and crystal-like atoms are counted by Steinhardt's q₆, each for the more ordered of the cations and the anions. A cell that passed 0.35 or 25% was dropped.", "known_errors": "In one cell of InGaZnO₄, Γ alone gave gaps within 0.05 eV (1.1%) of this mesh's in r²SCAN, TASK, HSE06, PBE0, DD-RSH-CAM and G₀W₀, and finer meshes raised r²SCAN's ε∞ by 0.4%. G₀W₀'s gap there, at Γ, was 21% wider from HSE06 than from r²SCAN. Before any ageing, eight cells of InGaZnO₄ that were three times as large had mean gaps at Γ 11 ± 4% narrower in r²SCAN and 7 ± 2% in HSE06 than eight of this size (with standard errors). So the gap isn't converged in size, probably since a larger cell holds a deeper tail state. In r²SCAN those cells were 1.3 ± 0.8% denser, and their mean bonds 0.1 to 0.2% longer. For ten cells drawn at random across the films, r²SCAN in VASP (at 600 eV, with its own PAW datasets) gave gaps at Γ 1.2 to 2.7% narrower than our DFT code's, and pressures of 0.8 to 1.1 GPa, which our DFT code's stiffnesses turn into 0.8 to 1.2% more volume. With harder datasets, at 750 eV and Γ alone, one of them had −0.6 GPa.", "lab_check": "Against measured films, r²SCAN's densities of InGaZnO₄, In₂O₃ and Ga₂O₃ were 2.3% off and the peaks of six bond lengths 0.9% (root mean squares), within our bars of 5 and 2%. Ten measured gaps, of eight compositions from In:Ga:Zn 1:0:1 to Ga₂O₃, were compared with the nearest of ours. On average HSE06's were 21% too narrow, which misses our bar of 15%, r²SCAN's 56%, TASK's 25% and those of G₀W₀ on r²SCAN 6%, while HISS's were 8% too wide, DD-PBE0's 9% and DD-RSH-CAM's 34%. A measured gap is an extrapolated onset, which leaves out the tail states that set these. HSE06's changes with composition were off by 18% of the measured changes (0.14 eV), within our bar of 50%. With no bar set, for InGaZnO₄ and Ga₂O₃ the root of DD-PBE0's ε∞ was 3 to 5% under the refractive index at 620 to 980 nm, and that ε∞ with the ions' part was 1 and 10% over the static permittivity. The masses and edges weren't checked.", "cell": 4, "structure_in_r²SCAN": {"cube's_side_Å": 12.3602, "positions_Å": ["In 3.733 11.228 11.287", "In 7.137 9.205 2.476", "In 7.170 4.319 11.020", "In 11.053 8.921 10.594", "In 10.879 0.553 9.149", "In 7.672 7.863 9.165", "In 0.974 11.021 9.634", "In 10.847 8.686 4.570", "In 8.614 2.571 4.021", "In 7.215 7.230 5.113", "In 6.381 1.107 5.754", "In 5.133 9.865 4.895", "In 0.859 0.987 6.787", "In 3.149 3.602 6.911", "In 7.921 4.748 6.998", "In 1.173 3.592 0.888", "In 5.457 11.988 2.386", "In 2.986 10.406 7.250", "Zn 7.260 2.144 8.493", "Zn 8.620 7.585 12.139", "Zn 11.050 12.281 4.071", "Zn 0.727 8.337 8.103", "Zn 1.956 1.996 9.955", "Zn 5.396 8.143 11.149", "Zn 1.486 10.913 4.401", "Zn 5.966 5.883 1.753", "Zn 7.507 10.606 10.597", "Zn 8.342 11.188 4.476", "Zn 3.927 6.686 4.191", "Zn 11.659 3.013 5.083", "Zn 2.199 12.058 1.925", "Zn 2.837 6.288 8.407", "Zn 3.654 3.994 2.391", "Zn 1.076 8.614 2.893", "Zn 4.822 7.932 7.377", "Zn 5.446 5.373 8.866", "Zn 4.700 2.657 10.185", "Zn 8.751 1.674 10.860", "Zn 0.689 9.953 0.515", "Zn 8.909 10.524 7.261", "Zn 10.368 9.935 1.888", "Zn 11.038 4.562 2.425", "Zn 10.095 7.366 7.353", "Zn 6.307 2.642 1.797", "Zn 10.649 3.560 8.187", "Zn 11.119 3.251 11.325", "Zn 11.558 7.062 1.022", "Zn 11.616 10.633 6.669", "Zn 10.311 5.495 5.222", "Zn 3.976 0.589 8.360", "Zn 1.433 1.945 3.726", "Zn 3.867 5.633 11.638", "Zn 6.373 0.551 11.529", "Zn 8.963 6.901 2.618", "Zn 8.807 3.972 1.033", "Zn 10.876 1.664 1.869", "Zn 3.565 1.532 0.521", "Zn 2.047 8.098 5.584", "Zn 1.190 5.289 3.773", "Zn 2.027 6.530 1.353", "Zn 5.642 3.938 4.604", "Zn 4.055 8.565 1.335", "Zn 10.052 5.978 10.266", "Zn 6.360 11.172 7.844", "Zn 3.621 0.913 5.084", "Zn 10.389 11.707 11.881", "Zn 8.423 0.295 1.515", "Zn 2.105 8.016 11.113", "Zn 9.518 1.165 6.553", "Zn 0.937 4.825 9.876", "Zn 0.667 5.638 6.583", "Zn 0.506 0.725 11.999", "O 8.828 8.611 1.451", "O 9.959 5.041 7.112", "O 1.145 10.521 2.330", "O 1.566 1.441 1.021", "O 3.098 11.288 9.239", "O 0.091 11.904 5.441", "O 1.026 3.277 11.087", "O 10.074 3.962 4.029", "O 7.502 11.314 2.642", "O 11.311 2.218 6.863", "O 7.093 5.094 5.177", "O 9.846 7.803 9.252", "O 3.400 2.458 8.681", "O 0.883 10.280 7.655", "O 11.202 1.196 11.190", "O 1.572 4.753 8.008", "O 1.832 3.635 2.958", "O 7.721 10.018 8.702", "O 8.915 2.253 1.954", "O 2.880 0.142 6.757", "O 4.406 2.316 1.968", "O 10.592 7.209 11.736", "O 0.727 8.839 9.990", "O 6.576 0.856 1.021", "O 7.587 11.702 6.248", "O 0.540 9.025 4.799", "O 0.306 5.612 1.956", "O 6.814 4.309 0.871", "O 5.882 0.743 7.888", "O 9.444 7.083 4.541", "O 9.079 3.437 11.516", "O 1.674 2.582 5.734", "O 2.409 6.228 10.341", "O 8.116 6.180 10.722", "O 12.033 7.168 7.118", "O 7.282 8.748 11.172", "O 7.002 7.088 2.886", "O 4.623 2.575 5.682", "O 5.548 7.382 9.167", "O 5.206 12.083 4.509", "O 11.190 10.986 9.980", "O 10.208 9.267 6.524", "O 3.553 1.256 11.009", "O 9.699 5.612 1.487", "O 2.843 4.890 0.732", "O 10.277 11.947 7.424", "O 3.715 9.103 11.712", "O 2.868 7.687 2.684", "O 1.468 11.378 11.673", "O 7.938 2.458 6.486", "O 3.014 9.854 5.170", "O 2.721 8.090 7.547", "O 7.022 4.181 8.739", "O 10.139 10.518 3.783", "O 5.103 7.684 5.415", "O 9.326 0.722 4.632", "O 5.057 4.526 10.625", "O 12.164 4.905 5.067", "O 11.855 1.691 3.592", "O 10.330 12.212 1.449", "O 5.051 9.951 7.104", "O 5.713 11.386 10.666", "O 4.242 5.349 7.405", "O 9.349 2.008 8.954", "O 2.386 0.287 3.765", "O 11.139 9.970 0.085", "O 2.233 6.220 5.123", "O 8.519 12.159 11.320", "O 11.473 3.264 0.939", "O 0.674 0.784 8.923", "O 7.957 7.023 7.194", "O 1.084 7.989 0.434", "O 4.815 5.186 3.300", "O 6.651 2.173 10.484", "O 5.110 9.751 2.535", "O 7.226 9.346 4.619", "O 11.276 4.556 9.804", "O 11.475 8.264 2.554", "O 6.602 2.342 3.827", "O 4.978 6.948 0.371", "O 3.897 11.908 0.971"], "greatest_shear_stress_from_being_held_cubic_GPa": 1.4}, "network_in_r²SCAN": {"percent_of_atoms_by_their_number_of_bonds": {"In": {"5": 50, "6": 50}, "Zn": {"3": 2, "4": 83, "5": 15}, "O": {"3": 7, "4": 88, "5": 5}}, "bonds'_quartiles_Å": {"In–O": [2.122, 2.161, 2.22], "Zn–O": [1.956, 1.993, 2.047]}, "percent_of_linked_polyhedra_that_share": {"a corner": 83, "an edge": 17, "a face": 0}, "radius_of_a_cell's_widest_void_to_the_nuclei_Å": 2.4, "Bragg_strength": 0.27, "percent_of_crystal-like_atoms": 12, "mean_Bader_charges_e": {"In": 1.92, "Zn": 1.29, "O": -1.28}}, "edge_states_in_HSE06": {"highest_filled": {"atoms_that_it_is_spread_over": 32, "percent_on": {"In": 1, "Zn": 20, "O": 79}}, "lowest_empty": {"atoms_that_it_is_spread_over": 142, "percent_on": {"In": 17, "Zn": 37, "O": 46}}}, "warnings_on_these_values": ["permittivities: soft_polar_mode"], "values": {"gap, in eV": {"r²SCAN": 1.01, "TASK": 1.89, "HSE06": 2.14, "HISS": 3.04, "DD-PBE0": 2.85, "DD-RSH-CAM": 3.72, "G₀W₀ on r²SCAN": 2.5}, "valence edge against a reference at the O atoms, in eV": {"r²SCAN": -10.08, "TASK": -10.57, "HSE06": -10.94, "HISS": -11.95, "DD-PBE0": -11.36, "DD-RSH-CAM": -12.27}, "conduction edge against a reference at the O atoms, in eV": {"r²SCAN": -9.06, "TASK": -8.68, "HSE06": -8.79, "HISS": -8.92, "DD-PBE0": -8.51, "DD-RSH-CAM": -8.55}, "electron's effective mass, in m₀": {"r²SCAN": 0.198, "TASK": 0.257, "HSE06": 0.235}, "optical permittivity ε∞": {"r²SCAN": 4.5, "DD-PBE0": 3.96}, "ions' part of the static permittivity": {"r²SCAN": 9.3}, "density, in g/cm³": {"r²SCAN": 6.06}, "mean In–O bond, in Å": {"r²SCAN": 2.179}, "mean Zn–O bond, in Å": {"r²SCAN": 2.009}, "mean number of bonds of In": {"r²SCAN": 5.5}, "mean number of bonds of Zn": {"r²SCAN": 4.13}, "mean number of bonds of O": {"r²SCAN": 3.98}}, "ageing_in_r²SCAN": {"trials": 327, "of_which_lowered_the_cell": 1, "lower_forms_taken": 1, "each_cell's_fall_in_energy_eV": [0.16], "like_trials_afterwards_at_random_sites": 24, "falls_of_over_0.04_eV_in_those": []}, "note_on_the_runs": "A run of the ageing, or of its test, holds dozens to hundreds of relaxations, of which only the longest gives the steps and atoms below. A figure in a warning there is one run's.", "run_times": ["anneals by molecular dynamics, and relaxations with a learned potential, and not DFT, 3 runs (153 atoms): 149 to 1,010 s each on one shared H100.", "r²SCAN relaxation of the atoms and the volume, in our DFT code (153 atoms): 26 s on 16 vCPUs (AMD EPYC).", "r²SCAN relaxations that age the cell, in our DFT code (154 atoms): 1,015 s on one H200.", "r²SCAN relaxation of the atoms and the volume, in our DFT code (153 atoms): 10 s on one H200.", "permittivities by perturbation theory, in r²SCAN and then DD-PBE0, in our DFT code (153 atoms): 126 s on one H200.", "single points in r²SCAN, TASK, HSE06, HISS, DD-PBE0, DD-RSH-CAM, with the search for lower states, in our DFT code (153 atoms): 137 s on one H200.", "G₀W₀ on r²SCAN, in our DFT code (153 atoms): 40 s on one H200.", "effective masses by perturbation theory, in r²SCAN, TASK and HSE06, in our DFT code (153 atoms): 24 s on one H200.", "r²SCAN relaxations that test the cell's ageing, in our DFT code (152 atoms): 72 s on one H200."]}